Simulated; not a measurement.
{"formula": "K5AuBr4", "space_group": "C2/m", "property": "effective masses", "method": {"name": "r²SCAN+rVV10 without spin–orbit coupling or phonons, as the bare bands' conductivity masses, averaged over each edge's carriers at 300 K", "program": "The DFT code and BoltzTraP2 26.3.1", "known_error": "We have no test on bands as narrow as its holes', whose masses depend strongly on the functional, and whose real carriers often hop as small polarons, while in our tests the electrons' masses of 12 semiconductors were 8% off HSE06's."}, "notes": ["A carrier's mass is the harmonic mean over directions.", "The distance to the next band is the least at one k-point, among the states within 0.1 eV of the edge.", "Spin–orbit coupling on its heavy atoms can change the masses markedly.", "Values are capped at 50 mₑ. A heavier mass is only rough, and the interpolation's noise can make it far too light.", "Coordinates of k are in the reciprocal axes of the conventional cell.", "The remaining notes are on the crystal's structure and ground state.", "In our tests on compounds of Rh, Ir, Pd, Pt or Au with oxygen or a halogen, the gap in r²SCAN+rVV10 was typically 30 to 50% narrower than HSE06's, which may itself be too wide.", "With spin–orbit coupling a gap in r²SCAN+rVV10 is usually too narrow, so it needn't be nearer the real one than the gap without."], "values": {"electron_mass_mₑ": 0.98, "electron_masses_by_direction_mₑ": {"along b": 0.33, "at 15° from the normal to the bc plane": 23, "at 15° from c": 44}, "electron_density_of_states_mass_mₑ": 4.0, "effective_density_of_conduction_states_at_300_K_per_cm3": 2e+20, "conduction_bottom_at": "zone-boundary point k = (0.5, 0.5, −0.5)", "distance_to_the_next_conduction_band_eV": 0.64, "hole_mass_mₑ": 3.3, "hole_masses_by_direction_mₑ": {"along b": 1.1, "at 4° from the normal to the bc plane": "over 50", "at 4° from c": "over 50"}, "hole_density_of_states_mass_mₑ": 8.2, "effective_density_of_valence_states_at_300_K_per_cm3": 5.9e+20, "valence_top_at": "zone-boundary point k = (0.5, 0.5, −0.5)", "distance_to_the_next_valence_band_eV": 0.86}, "structure": {"cell": {"a": 15.393, "b": 4.618, "c": 11.366, "beta": 119.62}, "sites": [["K", "2a", 0, 0, 0], ["K", "4i", 0.2006, 0, 0.8021], ["K", "4i", 0.3981, 0, 0.6014], ["Au", "2c", 0, 0, 0.5], ["Br", "4i", 0.2009, 0, 0.2992], ["Br", "4i", 0.4008, 0, 0.1006]], "relaxed_in": "r²SCAN+rVV10", "starting_structure": "a calculated one from the Alexandria database"}, "ground_state": {"method": "r²SCAN+rVV10", "program": "dft", "energy_above_hull_meV_per_atom": 30, "magnetic_order": "none"}, "notes_on_the_results": {"notes": ["Holes, whose edge lies at the zone-boundary point k = (0.5, 0.5, −0.5): 1.10 mₑ along b, 220 at 4° from the normal to the bc plane and 430 at 4° from c, with a harmonic mean of 3.28. Their density-of-states mass, with all bands and valleys, is 8.23 mₑ. At the edge's own wavevector, the next band lies 0.95 eV lower. Among the states within 0.1 eV of the edge, that vertical distance falls to about 0.86 eV."]}, "run_times": {"this_property": ["r²SCAN+rVV10 single point with band energies, 6 runs (10 atoms, 30 k-points): from 4 s (bands at 43 k-points) to 14 s (bands at 266 k-points) on 16 vCPUs, summing to 61 s.", "r²SCAN+rVV10 single point with band energies (10 atoms, 30 k-points, bands at 1 k-point): 5 s on 4 vCPUs (AMD EPYC).", "BoltzTraP2, band interpolation and Boltzmann transport (10 atoms, 2 bands, 811 irreducible k-points): 21 s on 4 vCPUs (AMD EPYC).", "Together these used 18 vCPU-minutes."]}}